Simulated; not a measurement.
{"formula": "NiSeO2", "space_group": "P1", "property": "Bader charges", "method": {"name": "r²SCAN+U (U = 2.4 eV on Ni), with Bader's analysis of the density", "program": "our DFT code", "known_error": "In our tests on over 100 crystals, our DFT code's and VASP's mean charges of an element differed by 0.01 e in the median, and by about 0.3 e at most, in perchlorates, where our DFT code's match a calculation with all the electrons."}, "notes": ["Sites are numbered by element in the order of the structure's list, and are given only where an element's atoms differ by 0.05 e or more.", "A Bader charge is not an oxidation state: in a salt it's usually smaller, and in an alloy it also counts how the atoms share the space.", "Our own script averages the atoms' charges, and gives any maximum of the density on a bond between two like atoms of a non-metal or metalloid to those atoms.", "The remaining notes are on the crystal's structure and ground state.", "In our tests on oxides of divalent Mn or Ni, the gap in r²SCAN with a U was mostly too narrow, by up to 1.8 eV.", "r²SCAN+U can choose the wrong magnetic order, or give one to a crystal that really has none."], "caution": "The crystal's structure or ground state is in some doubt; see the notes after the results.", "structure": {"cell": {"a": 3.551, "b": 5.458, "c": 7.013, "alpha": 82.56, "beta": 62.29, "gamma": 94.15}, "sites": [["Ni", "1a", 0, 0, 0], ["Ni", "1a", 0.5244, 0.3793, 0.4029], ["Se", "1a", 0.2404, 0.8917, 0.2679], ["Se", "1a", 0.8688, 0.4967, 0.859], ["O", "1a", 0.1924, 0.2857, 0.7199], ["O", "1a", 0.2106, 0.7567, 0.8008], ["O", "1a", 0.0571, 0.5617, 0.3913], ["O", "1a", 0.8372, 0.3341, 0.1015]], "relaxed_in": "r²SCAN+U (U = 2.4 eV on Ni)", "starting_structure": "a calculated one from the Alexandria database"}, "values": {"mean_charges_e": {"Ni": 1.17, "Se": 1.09, "O": -1.13}, "charges_of_unlike_sites_e": {"Ni1": 1.02, "Ni2": 1.33, "Se1": 0.12, "Se2": 2.05, "O1": -1.14, "O2": -1.12, "O3": -1.1, "O4": -1.15}, "mean_basin_volumes_Å3": {"Ni": 11.7, "Se": 19.5, "O": 13.9}}, "ground_state": {"method": "r²SCAN+U", "program": "our DFT code", "energy_above_hull_meV_per_atom": 266, "magnetic_order": "antiferromagnetic"}, "notes_on_the_results": {"notes": ["The remaining notes are on the crystal's structure and ground state.", "The crystal's relaxation moved far from the starting structure.", "Started from a learned potential's guess instead, DFT relaxes the crystal into another form, with space group P1 and 15.11 Å³ per atom, which is 7 meV per atom lower, and which the energy above the hull doesn't count."]}, "run_times": {"this_property": ["Our DFT code, r²SCAN+U single point with Bader charges (16 atoms, 180 k-points, spin-polarised): 69 s on 16 vCPUs (AMD EPYC)."]}}